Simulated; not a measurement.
{"formula": "Al2SiTe", "space_group": "I-42d", "property": "point defect", "of": {"defect": "Si vacancy"}, "method": {"name": "HSE06 supercell at one k-point, with the atoms held where r²SCAN+rVV10 left them after a search in PBEsol, and corrected for its size", "program": "VASP 6.6.1, with our DFT code for the band gap and the permittivities, and pydefect 0.10.1 for the correction", "known_error": "Seven anion vacancies' levels were 0.5 eV from measured ones on average."}, "notes": ["Charges from +4 to −4 were calculated, in a supercell of 48 atoms whose images lie 11.1 Å apart. There, at one mean-value k-point, away from Γ, VASP relaxed 25 defect structures with PBEsol, and then, with r²SCAN+rVV10, the best at each charge that the defect held. A relaxation stops, often at its first step in the second functional, once it is predicted to gain under 4 meV more in the first or 8 meV in the second, and that gain is counted. One that runs out of steps may have up to 50 meV left. The size correction (after Kumagai and Oba) uses a static permittivity of 11.5 to 12.1 by axis.", "Only the nearest neighbours are listed, so longer bonds may be left out.", "The remaining notes are on the crystal's structure and ground state.", "The gap in r²SCAN+rVV10 is typically 20 to 30% too narrow, by our tests.", "With spin–orbit coupling a gap in r²SCAN+rVV10 is usually too narrow, so it needn't be nearer the real one than the gap without."], "caution": "Some of these results are doubtful; see the notes after them.", "structure": {"cell": {"a": 5.941, "c": 11.883}, "sites": [["Al", "8d", 0.2047, 0.25, 0.125], ["Si", "4a", 0, 0, 0], ["Te", "4b", 0, 0, 0.5]], "relaxed_in": "r²SCAN+rVV10", "starting_structure": "a calculated one from the Alexandria database"}, "values": {"host_band_gap_eV": 1.58, "stable_charges": [2, 0, -2], "further_charges_may_be_stable": true, "transition_levels": [{"charges": "+2/0", "above_valence_band_eV": 0.31, "below_conduction_band_eV": 1.27}, {"charges": "0/-2", "above_valence_band_eV": 1.21, "below_conduction_band_eV": 0.37}]}, "ground_state": {"method": "r²SCAN+rVV10", "program": "our DFT code", "energy_above_hull_meV_per_atom": 41, "magnetic_order": "none"}, "notes_on_the_results": {"notes": ["VASP then ran HSE06 on six of the defect's structures and on the perfect cell, with the atoms held. Those are the states that were stable in r²SCAN or might become so, and the hybrid hasn't tested any other charge. The valence-band top is the perfect cell's highest level, moved by r²SCAN's step from its k-point to the true top, and the gap of 1.6 eV is HSE06's by our DFT code. These values leave out spin–orbit coupling, which narrows the ground state's gap by 0.12 eV.", "As the Fermi level rises through the gap, the defect's charge goes from +2 to 0, then −2. (+2/0) lies 0.31 eV above the valence-band top and 1.27 eV below the conduction-band bottom. It takes more than one electron at once (negative U), and there the charge +1 lies 0.17 eV higher. (0/−2) lies 1.21 eV above the valence-band top and 0.37 eV below the conduction-band bottom. It takes more than one electron at once, but there the charge −1 lies 0.00 eV higher, so near that a negative U isn't shown.", "Counting from the valence-band top, the study from r²SCAN+rVV10's energies, in the same gap, has (+2/0) at 0.27 eV; (0/−1) at 1.13 eV; (−1/−2) at 1.24 eV.", "At a charge of +2, its 4 nearest Al (at first 2.43 Å away) move by up to 0.6 Å outwards and 0.3 Å inwards. At a charge of 0, its 4 nearest Al (at first 2.43 Å away) move about 0.25 Å inwards. At a charge of −2, one Al atom nearby moves 1.0 Å towards the site, and then has 1 Si at 2.48 Å, 2 Al at 2.65 to 2.80 Å and 1 Te at 3.14 Å, while 3 other Al atoms move 0.5 to 0.9 Å towards the site.", "The study in r²SCAN has these doubts, which the hybrid hasn't tested. With the Fermi level at the valence-band top, Te on Si's site and a distant vacancy of Te together cost 1.0 eV less, so there this vacancy may turn into such a pair."]}, "run_times": {"this_property": ["Our DFT code, r²SCAN single point, 2 runs (8 atoms): 4 s (75 k-points) and 9 s (200 k-points) on 4 vCPUs.", "Our DFT code, r²SCAN single point with band energies, 3 runs (8 atoms, 75 k-points): from 5 s (bands at 6 k-points) to 8 s (bands at 22 k-points) on 4 vCPUs, summing to 20 s.", "Our DFT code, HSE06 single point with band energies (8 atoms, 75 k-points, bands at 3 k-points): 58 s on 16 vCPUs (AMD EPYC).", "Our DFT code, r²SCAN single point with band energies (8 atoms, 5×5×5 k-mesh, bands at 4 k-points): 7 s on 4 vCPUs (AMD EPYC).", "Our DFT code, r²SCAN DFPT Γ-point phonons, permittivity and Born charges with their ground state (8 atoms, 147 k-points, 8×8×8 k-mesh for the density and further k-points of its own for the field's response): 28 s on 16 vCPUs (AMD EPYC).", "pydefect, finite-size charge corrections, 34 runs: 2 to 3 s each on 4 vCPUs, summing to 81 s.", "Its runs, timed or not, include those on the perfect crystal, and the semilocal search for the defect's structures."]}}